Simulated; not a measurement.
{"material": "amorphous Si₆₇La₁₉Ti₁₄ oxide", "nominal_atomic_percent": {"La": 6.54, "O": 65.58, "Si": 23.06, "Ti": 4.82}, "how_its_cells_were_made": "The learned potential PET-MAD-S 1.6 cooled 6 melts of about 99 atoms (starting temperature 3800 to 4200 K) at 84 to 92 K/ps, with its pressure corrected to DFT's, to 45% of their starting temperature, and then to 300 K in a few ps. VASP, in r²SCAN+rVV10 without spin, then relaxed each glass's atoms and volume at 0 K. Springs kept the hot anions from pairing. So fast a quench leaves more disorder than a real glass has, and the composition may really crystallise or unmix.", "cell": "Number 5 of 6. One cell's values scatter about the glass's.", "atoms_in_the_cell": {"La": 6, "O": 65, "Si": 23, "Ti": 5}, "structure": {"method": "A learned potential's quench, last relaxed in r²SCAN+rVV10 by our DFT code.", "cubic_cell_side_angstrom": 11.064, "positions_angstrom": {"La": [[2.66, 6.3, 4.07], [8.79, 3.84, 6.9], [10.45, 5.48, 0.44], [4.77, 4.84, 7.01], [1.83, 1.77, 7.06], [0.14, 9.25, 1.29]], "O": [[6.59, 9.93, 4.96], [3.82, 1.95, 2.24], [2.79, 4.15, 3.11], [3.7, 10.72, 9.47], [9.19, 4.03, 2.42], [7.34, 7.81, 9.75], [1.29, 3.28, 1.0], [2.21, 0.54, 0.71], [4.11, 2.54, 7.31], [0.43, 5.06, 2.81], [1.91, 8.4, 2.84], [5.06, 5.96, 0.99], [0.61, 4.89, 9.87], [7.01, 3.27, 3.61], [3.41, 8.57, 0.67], [6.27, 10.09, 9.59], [1.43, 2.11, 9.69], [4.1, 9.79, 5.47], [4.97, 0.35, 0.5], [10.85, 9.04, 6.93], [10.78, 11.05, 10.49], [0.23, 3.74, 7.19], [5.63, 0.36, 6.93], [7.15, 8.83, 7.31], [3.78, 8.7, 7.84], [6.66, 2.88, 7.35], [3.69, 10.4, 2.52], [9.45, 6.54, 3.09], [0.64, 6.48, 7.39], [8.32, 5.2, 8.66], [2.49, 4.49, 8.26], [10.99, 7.29, 4.97], [6.97, 5.0, 5.8], [2.66, 1.94, 4.92], [4.36, 7.03, 5.82], [3.65, 4.12, 10.77], [10.04, 9.14, 3.24], [10.08, 2.66, 0.06], [7.55, 3.44, 10.46], [5.16, 1.08, 4.47], [10.31, 0.5, 7.92], [9.76, 4.59, 4.97], [3.51, 6.61, 10.01], [8.87, 9.76, 9.09], [7.07, 8.05, 1.34], [9.54, 7.8, 0.32], [7.88, 5.83, 0.14], [2.24, 5.04, 5.88], [9.08, 1.7, 3.8], [0.59, 2.61, 3.51], [7.95, 1.92, 1.42], [5.76, 5.23, 9.59], [0.13, 0.34, 5.45], [1.89, 10.63, 7.64], [4.84, 4.16, 4.66], [11.02, 0.52, 2.02], [6.53, 5.85, 3.36], [4.45, 7.87, 2.98], [1.23, 7.09, 0.44], [5.54, 1.51, 9.28], [2.09, 8.16, 5.88], [1.92, 8.76, 9.62], [8.47, 1.1, 9.86], [8.85, 10.45, 6.1], [8.44, 8.04, 5.09]], "Si": [[2.77, 9.75, 8.61], [3.67, 0.57, 1.46], [6.4, 4.58, 4.37], [8.28, 2.7, 2.8], [10.38, 10.57, 6.59], [5.33, 10.86, 5.41], [7.75, 9.29, 5.86], [3.69, 8.43, 6.26], [2.49, 7.68, 10.7], [7.99, 7.49, 0.13], [4.49, 5.46, 10.63], [3.34, 8.86, 2.27], [7.37, 4.93, 9.9], [1.29, 4.97, 7.19], [1.38, 3.67, 2.58], [9.63, 0.08, 9.36], [5.15, 0.12, 9.98], [9.7, 7.84, 4.08], [7.36, 9.17, 8.88], [0.6, 7.76, 6.37], [8.53, 2.27, 10.99], [5.52, 1.81, 7.68], [9.95, 5.03, 3.5]], "Ti": [[5.87, 7.01, 2.2], [3.99, 2.47, 4.0], [10.77, 1.06, 3.7], [0.67, 1.49, 0.23], [1.99, 3.84, 9.98]]}}, "density": {"method": "The volume that VASP's r²SCAN+rVV10 gave after the learned potential's quench.", "known_error": "It was 4% from the measured density (root mean square) in 45 oxide glasses and dense films.", "g_per_cm3": 3.38}, "thermal_conductivity": {"method": "Calculated by the harmonic theory of Allen and Feldman, in r²SCAN+rVV10 without spin, by our plane-wave PAW DFT code. That relaxed the cell's atoms again at its volume, to 0.003 eV/Å, and found its force constants by perturbation theory, at 500 eV and Γ. They were interpolated to 4×4×4 wavevectors, with the long-ranged forces of the Born charges. A mode's diffusivity sums its couplings to the others by the heat flux, and we gave that sum's delta function a Gaussian's standard deviation of 1.4 meV, which is four spacings of the lower half of the modes. The modes have Bose–Einstein statistics, and the structure is frozen at every temperature. Anharmonicity, the long free paths of sound waves, any electrons' heat and a film's interfaces are left out.", "known_error": "It usually reads low, and it failed its check on films. For about 55 bulk oxide glasses at room temperature, it gave a median 0.8 of the measured value, and 0.65 to 1.1 for eight in ten. About a quarter of those were measured as diffusivities, which we multiplied by our own heat capacities. For 19 oxide and nitride films the median was 0.8 too, but that range was 0.5 to 1.6, and it predicted the changes between one laboratory's films no better than assuming none. In–Zn and In–Ga–Zn oxides read 0.45 to 0.75, and no oxide of Hf or Zr could be checked. Other temperatures are nearly unchecked, and the cold values can be much lower still, as Si₃N₄'s was at 100 K.", "at_300_k_w_per_m_k": 0.737, "along_x_y_and_z_at_300_k_w_per_m_k": [0.77, 0.755, 0.687], "by_temperature_w_per_m_k": {"100 K": 0.388, "150 K": 0.526, "200 K": 0.62, "250 K": 0.687, "300 K": 0.737, "400 K": 0.806, "500 K": 0.849, "600 K": 0.877}}, "dielectric_response": {"method": "Perturbation theory in r²SCAN+rVV10 by our DFT code, on a shifted 2×2×2 mesh, with the ions' part from the harmonic modes at Γ. One soft mode can dominate that part in a cell.", "known_error": "These weren't themselves checked against measurements. In 356 oxide cells both constants were a median 2% above those of a method in VASP, whose static constant erred by about 25% against measured oxides. That one was 1.6 to 1.8 times too high for five of nine films with much La or Zr, and only 0.4 to 0.6 of the four highest measured constants, those of Nb₂O₅, SrTa₂O₆, LaLuO₃ and a bismuth borate.", "electronic_dielectric_constant": 2.91, "static_dielectric_constant": 8.87, "mean_born_charges_e": {"La": 4.01, "O": -1.88, "Si": 3.38, "Ti": 4.06}}, "run_times": ["r²SCAN+rVV10 relaxation, perturbation theory with a field and Allen–Feldman sums in our DFT code (99 atoms): 565 s on 16 vCPUs (AMD EPYC)."]}